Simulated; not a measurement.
{"formula": "Cs2Pt3S4", "space_group": "Fmmm", "property": "Seebeck coefficient against doping and temperature", "of": {"carriers": "electrons"}, "method": {"name": "Boltzmann equation at a constant relaxation time, on HSE06's bands with spin–orbit coupling, as our own script fitted them to its levels and r²SCAN's", "program": "The DFT code and BoltzTraP2 26.3.1", "known_error": "In our only tests with gaps over 1 eV in r²SCAN, on three oxides and TiCoSb, whose gaps reach 2.2 eV, it fell short of all 14 measured coefficients, typically by a third."}, "notes": ["BoltzTraP2 interpolated the bands from 313 k-points that symmetry leaves distinct, and misses further points near the edges by about 1 meV.", "Each mass is that of one parabolic band with as many electrons and the same conductivity or Seebeck coefficient.", "The values without an axis are for grains of all orientations side by side.", "While one sign of carrier conducts, the coefficient depends on how the relaxation time changes with energy, and not on its length. The second set of values has scattering in proportion to the density of states, which in doped crystals missed measurements by more, nearly always falling short, and sometimes had the wrong sign.", "The highest power factor is sought among the dopings of 10¹⁷ to 10²¹ per cm³ that give the coefficient the carriers' own sign, and leave the Fermi level within 0.5 eV of the gap.", "Doping only moves the Fermi level in the static crystal's bands, which is crude at 10²¹ per cm³. Phonon drag and polarons are left out, and whether the crystal can be so doped or so heated isn't calculated.", "The remaining notes are on the crystal's structure and ground state.", "The gap in r²SCAN+rVV10 is typically 20 to 30% too narrow, by our tests."], "caution": "The crystal's structure or ground state is in some doubt; see the notes after the results.", "values": {"net_doping_per_cm3": [1e+18, 1e+19, 1e+20, 1e+21], "seebeck_coefficient_microvolt_per_K": {"300 K": [-669, -471, -279, -106], "600 K": [-742, -543, -345, -149], "900 K": [-772, -574, -376, -177]}, "seebeck_coefficient_with_scattering_by_density_of_states_microvolt_per_K": {"300 K": [-588, -391, -206, -75], "600 K": [-692, -494, -298, -115], "900 K": [-738, -540, -343, -150]}, "seebeck_coefficient_by_axis_microvolt_per_K": {"a": {"300 K": [-646, -448, -256, -94], "600 K": [-729, -531, -334, -143], "900 K": [-767, -568, -370, -174]}, "b": {"300 K": [-722, -523, -325, -122], "600 K": [-763, -565, -366, -162], "900 K": [-784, -586, -387, -185]}, "c": {"300 K": [-687, -489, -294, -108], "600 K": [-741, -542, -344, -141], "900 K": [-765, -566, -368, -166]}}, "conductivity_over_relaxation_time_1e18_per_ohm_m_s": {"300 K": [0.023, 0.23, 2.2, 20], "600 K": [0.018, 0.18, 1.8, 16], "900 K": [0.014, 0.14, 1.4, 12]}, "conductivity_over_relaxation_time_by_axis_1e18_per_ohm_m_s": {"a": {"300 K": [0.044, 0.43, 4.1, 31], "600 K": [0.03, 0.3, 2.9, 24], "900 K": [0.022, 0.22, 2.2, 19]}, "b": {"300 K": [0.016, 0.16, 1.7, 20], "600 K": [0.017, 0.17, 1.7, 17], "900 K": [0.014, 0.14, 1.4, 13]}, "c": {"300 K": [0.009, 0.09, 0.91, 9.0], "600 K": [0.0076, 0.076, 0.76, 6.8], "900 K": [0.0058, 0.058, 0.57, 5.1]}}, "fermi_level_above_the_conduction_band_bottom_eV": {"300 K": [-0.13, -0.07, -0.01, 0.08], "600 K": [-0.33, -0.21, -0.09, 0.05], "900 K": [-0.55, -0.37, -0.19, 0.01]}, "conductivity_mass_in_electron_masses": {"300 K": [1.2, 1.2, 1.3, 1.4], "600 K": [1.6, 1.6, 1.6, 1.8], "900 K": [2.0, 2.0, 2.0, 2.3]}, "seebeck_mass_in_electron_masses": {"300 K": [3.9, 3.9, 4.0, 3.8], "600 K": [3.4, 3.4, 3.4, 3.0], "900 K": [2.9, 2.9, 2.9, 2.6]}, "highest_power_factor_over_relaxation_time_1e10_W_per_m_K2_s": {"300 K": 26, "600 K": 37, "900 K": 39}, "doping_at_that_power_factor_per_cm3": {"300 K": 5e+20, "600 K": 7e+20, "900 K": 8e+20}, "seebeck_coefficient_at_that_power_factor_microvolt_per_K": {"300 K": -156, "600 K": -185, "900 K": -193}, "gap_of_these_bands_eV": 2.59}, "structure": {"cell": {"a": 6.414, "b": 10.937, "c": 13.447}, "sites": [["Cs", "8i", 0, 0, 0.3444], ["Pt", "4a", 0, 0, 0], ["Pt", "8e", 0.25, 0.25, 0], ["S", "16m", 0, 0.168, 0.1098]], "relaxed_in": "r²SCAN+rVV10", "starting_structure": "a measured one from the Crystallography Open Database"}, "ground_state": {"method": "r²SCAN+rVV10", "program": "dft", "energy_above_hull_meV_per_atom": 0, "magnetic_order": "none"}, "notes_on_the_results": {"notes": ["The bands are r²SCAN's, corrected by a fit to HSE06's own levels at 50 k-points. Near the edges the fit misses a point that is left out of it by about 7 meV, on average.", "The bands have a gap of 2.59 eV, against a gap of 1.78 eV in r²SCAN with spin–orbit coupling.", "Within 0.3 eV of their bottom, the conduction bands have minima at a point near k = (0.38, 0.01, 0.99) (2 valleys), at a point near k = (0, 0.67, 1) (2 valleys, 0.03 eV higher), at the zone-boundary point k = (0, 1, 0) (one valley, 0.15 eV higher) and at a point near k = (0.6, 0.46, 0.1) (2 valleys, 0.30 eV higher). Here k is in the reciprocal axes of the conventional cell. Valleys with a barrier of under 15 meV between them count as one.", "The remaining notes are on the crystal's structure and ground state.", "Learned potentials relaxed some other structures of this formula and put them higher, and DFT didn't calculate them, so one may still be lower."]}, "run_times": {"this_property": ["r²SCAN single point, 2 runs (9 atoms): 10 s (45 k-points) and 19 s (192 k-points) on 4 vCPUs.", "r²SCAN single point with band energies, 3 runs (9 atoms, 45 k-points): from 10 s (bands at 50 k-points) to 24 s (bands at 73 k-points) on 4 vCPUs, summing to 46 s.", "r²SCAN+SOC single point with band energies, 7 runs (9 atoms, 45 k-points): from 7 s (bands at 8 k-points) to 23 s (bands at 85 k-points) on 16 vCPUs (AMD EPYC), summing to 1.8 min.", "Gaussian-process model of a hybrid's correction to the bands, 4 runs: 1 to 2 s each on 4 vCPUs (Intel Xeon), summing to 6 s.", "HSE06+SOC single point with band energies, 3 runs (9 atoms, 3×3×3 k-mesh, light settings): from 41 s (bands at 12 k-points) to 75 s (bands at 18 k-points) on 16 vCPUs (AMD EPYC), summing to 3.0 min.", "BoltzTraP2, band interpolation and Boltzmann transport (9 atoms, 7 bands, 313 irreducible k-points): 4 s on 4 vCPUs (Intel Xeon).", "BoltzTraP2, band interpolation and search for valleys (9 atoms, 7 bands, 313 irreducible k-points): 2 s on 4 vCPUs (Intel Xeon).", "Together these used 82 vCPU-minutes."]}}